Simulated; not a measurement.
{"formula": "ScPd9Ag2", "space_group": "P4/mmm", "property": "optical response and colour of a metal", "method": {"name": "r²SCAN", "program": "dft", "known_error": "In our tests on 21 metals, its reflectance near 633 nm missed the measured one by 4 percentage points in the median, but by 19 to 28 in copper, TiN and AuAl₂, and in an earlier test by 38 in VN."}, "notes": ["The spectrum is that of independent particles, without local fields or spin–orbit coupling. The free electrons' damping isn't calculated, but taken as 0.1 eV. The transitions between bands are smeared by 0.1 eV, and their lifetimes, which would smooth peaks and dips, are left out.", "A reflectance is a flat surface's at normal incidence, and the colour is that of its mirror reflection in daylight. They and ε are means over polarisations. The film is free-standing and has that mean ε, and the sunlight is AM1.5G. The sphere is far smaller than the wavelength, and a value for a range is a mean over photon energy.", "The lowest plasmon is taken as the first energy at which ε₁ rises through zero with an ε₂ under 2, or under 5 if that zero is sharp. The strongest peak of energy loss can lie far higher. Over 8 eV ε₁ often grazes zero, so the plasmon can be many eV wide, and another zero could have counted. Its energy hasn't been tested against measurement."], "values": {"unscreened_plasma_energy_of_free_electrons_eV": 4.63, "least_unscreened_plasma_energy_over_polarisations_eV": 4.39, "polarisation_of_plasmon_and_onset": "none, as they are those of the mean ε", "lowest_plasmon_eV": 8.03, "interband_onset_eV": null, "reflectance_percent": {"450 nm": 60, "550 nm": 57, "633 nm": 63, "650 nm": 64}, "permittivity_at_633_nm": {"ε1": -8.3, "ε2": 18}, "interband_ε2": {"0.5 eV": 112, "0.75 eV": 63, "1 eV": 35, "1.25 eV": 30, "1.5 eV": 27, "2 eV": 17, "3 eV": 11, "5 eV": 5.7}, "plasmonic_quality_−ε1/ε2_at_633_nm": 0.46, "colour_CIELAB": {"L*": 81, "a*": 3, "b*": -1, "C*": 3}, "sunlight_absorbed_by_an_opaque_piece_percent": 34, "daylight_through_a_10_nm_film_percent": 25, "width_of_hyperbolic_range_eV": 0.0, "absorption_of_a_small_sphere_in_water_um2_per_um3": {"400 to 700 nm": 17, "700 to 1350 nm": 4.4}, "mean_interband_ε2_from_800_to_2500_nm": 49}, "structure": {"cell": {"a": 3.962, "c": 11.872}, "sites": [["Sc", "1a", 0, 0, 0], ["Pd", "1c", 0.5, 0.5, 0], ["Pd", "2e", 0, 0.5, 0.5], ["Pd", "2h", 0.5, 0.5, 0.3323], ["Pd", "4i", 0, 0.5, 0.1655], ["Ag", "2g", 0, 0, 0.3345]], "relaxed_in": "r²SCAN", "starting_structure": "a calculated one from the Alexandria database"}, "ground_state": {"method": "r²SCAN", "program": "dft", "energy_above_hull_meV_per_atom": 21, "magnetic_order": "none"}, "notes_on_the_results": {"notes": ["The free electrons' plasma energy is 4.63 eV (4.7 across c and 4.4 along c). With the transitions between bands, the lowest plasmon lies at 8.03 eV, where the mean ε₁ rises through zero and ε₂, with the free electrons' part, is 1.7. By axis, the lowest plasmons are: none under 8 eV across c and 7.97 eV along c.", "The mean ε₂ of the transitions between bands is already over 1 at 0.3 eV, the lowest energy that is looked at, so no onset is given. A clear window, in which it stays under 1 just above the plasmon, is looked for only where the plasmon lies under 5 eV.", "The absorption of a small sphere of it in water has no strong, clear peak between 0.5 and 5 eV, but rises to 93 μm² per μm³ by 5 eV. The sphere's plasmon needs ε₁ near −3.5 and a small ε₂."]}, "run_times": {"this_property": ["r²SCAN single point with independent-particle optics (12 atoms, 324 k-points, 162-point k-mesh for the optics, 214 bands, k·p interpolation between the k-points): 4.6 min on 4 vCPUs (Intel Xeon)."]}}